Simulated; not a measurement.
{"formula": "CaAu2Al", "space_group": "Pnma", "property": "electric field gradients and quadrupole couplings", "method": {"name": "r²SCAN", "program": "dft", "known_error": "These runs use's own PAW data, which differ from the ground state's."}, "notes": ["The gradients are for atoms at rest. Vzz is the tensor's principal value of largest size. A coupling is the size of eQVzz/h, for the isotope's tabulated quadrupole moment Q (Stone, IAEA, INDC(NDS)-0833, 2021).", "Spin–orbit coupling is left out, which can move the gradients at and beside Au. In our tests it moved some heavy elements' by next to nothing, and Bi's in Bi₂Se₃ by over half."], "caution": "Some of these results are doubtful; see the notes after them.", "structure": {"cell": {"a": 7.534, "b": 7.088, "c": 6.123}, "sites": [["Ca", "4c", 0.0213, 0.25, 0.1553], ["Au", "8d", 0.1813, 0.0515, 0.5776], ["Al", "4c", 0.3723, 0.25, 0.8493]], "relaxed_in": "r²SCAN", "starting_structure": "a calculated one from the Open Quantum Materials Database"}, "values": {"sites": {"Ca": {"Vzz_1e21_V_per_m2": -1.28, "asymmetry": 0.17, "isotope": "43Ca", "quadrupole_coupling_size_MHz": 1.26, "highest_NQR_line_MHz": 0.27}, "Au": {"Vzz_1e21_V_per_m2": -25.2, "asymmetry": 0.82, "Vzz_axis": "towards a neighbouring Al", "isotope": "197Au", "quadrupole_coupling_size_MHz": 334, "highest_NQR_line_MHz": 185}, "Al": {"Vzz_1e21_V_per_m2": 2.15, "asymmetry": 0.06, "isotope": "27Al", "quadrupole_coupling_size_MHz": 7.63, "highest_NQR_line_MHz": 2.29}}}, "ground_state": {"method": "r²SCAN", "program": "dft", "energy_above_hull_meV_per_atom": 7, "magnetic_order": "none"}, "notes_on_the_results": {"notes": ["By Löwdin's projections in the DFT code, Au's d orbitals hold 9.65 electrons, and dxy + dx²−y² − (dxz + dyz)/2 − dz² is +0.06, with z along the axis of Vzz. These counts move charge from anions to cations, so they compare only between sites with like neighbours, and to about 0.03 electron. A positive imbalance makes Vzz more positive, but uneven p orbitals, which aren't counted, often outweigh it.", "The gradient at Au is less sure than the known error says. Those of linear gold(I) were 11 to 38% too small, and those of square-planar gold(III) up to 1.9 mm/s off, most of all where the measured one is near zero.", "At Ca and Al, a coarser mesh of k-points may change the gradient by up to a quarter, or by 0.04 × 10²¹ V/m² where it is small.", "Where the asymmetry is near 1, Vzz's sign and axis say little.", "The remaining notes are on the crystal's structure and ground state.", "The crystal lies 7 meV per atom above another structure of this formula, one from our own calculations in space group Pnma too but with its atoms arranged differently."]}, "run_times": {"this_property": ["r²SCAN single point with electric field gradients (16 atoms, 588 k-points): 5.5 min on 4 vCPUs (Intel Xeon).", "r²SCAN single point with electric field gradients on a coarser k-mesh as a check (16 atoms, 256 k-points): 62 s on 4 vCPUs (Intel Xeon).", "r²SCAN single point (16 atoms, 256 k-points): 22 s on 16 vCPUs (AMD EPYC).", "Together these used 32 vCPU-minutes."]}}